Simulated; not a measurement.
{"formula": "CH3NH3InI3", "space_group": "Pm", "property": "plasma frequency and Fermi velocity", "method": {"name": "r²SCAN+rVV10", "program": "The DFT code and BoltzTraP2 26.3.1", "known_error": "In our tests on 28 metals, its plasma frequencies missed the measured ones by 13% in the median and were mostly too high, most of all in the magnets Fe and FeSn, at 1.7 and 2.6 times the measured."}, "notes": ["BoltzTraP2 interpolated the bands from 264 irreducible k-points. The sums over the Fermi surface are at 300 K, without spin–orbit coupling. The plasma frequency is Drude's, unscreened. All electrons are taken to have one mean free path λ, which isn't calculated. Correlations that make electrons heavier are left out."], "caution": "The crystal's structure or ground state is in some doubt; see the notes after the results.", "values": {"plasma_frequency_eV": 2.8, "rms_fermi_velocity_1e5_m_per_s": 8.14, "resistivity_times_mean_free_path_1e-16_ohm_m2": 52.7, "lowest_plasma_frequency_eV": 2.09, "highest_plasma_frequency_eV": 3.12, "resistivity_times_mean_free_path_along_best_axis_1e-16_ohm_m2": 42.5, "resistivity_times_mean_free_path_along_worst_axis_1e-16_ohm_m2": 95.5}, "structure": {"cell": {"a": 6.052, "b": 6.031, "c": 6.218, "beta": 93.27}, "sites": [["N", "1a", 0, 0, 0], ["H", "1a", 0.0771, 0, 0.6747], ["H", "1a", 0.075, 0, 0.1518], ["H", "2c", 0.2672, 0.1482, 0.8516], ["H", "2c", 0.8996, 0.138, 0.987], ["In", "1b", 0.6127, 0.5, 0.4024], ["C", "1a", 0.1657, 0, 0.8318], ["I", "1a", 0.5907, 0, 0.3893], ["I", "1b", 0.1134, 0.5, 0.3786], ["I", "1b", 0.6458, 0.5, 0.8901]], "relaxed_in": "r²SCAN+rVV10", "starting_structure": "a calculated one from the Alexandria database"}, "ground_state": {"method": "r²SCAN+rVV10", "program": "dft", "energy_above_hull_meV_per_atom": 48, "magnetic_order": "none"}, "notes_on_the_results": {"notes": ["The plasma frequency is 3.12 eV at 2° from a, 3.07 along b and 2.09 at 2° from the normal to the ab plane, with a root mean square of 2.80. On their own k-mesh, these sums have 0.085 states per eV and atom at the Fermi level.", "The resistivity times λ is 42.5 × 10⁻¹⁶ Ω m² along a, 43.7 along b and 95.5 normal to the ab plane, with a harmonic mean of 52.7.", "The remaining notes are on the crystal's structure and ground state.", "The crystal's strongest bonds, judged by their lengths, formed layers before its relaxation, and now form a three-dimensional network.", "In our runs, under 1% of the halogen-rich crystals that began from a measured structure were metals without moments. So the real crystal may distort, split its valences or take moments, and have a gap, though HSE06 seldom opened one in such a metal's own structure."]}, "run_times": {"this_property": ["r²SCAN+rVV10 single point with band energies, 3 runs (12 atoms, 200 k-points): from 16 s (bands at 102 k-points) to 35 s (bands at 264 k-points) on 16 vCPUs (Intel Xeon), summing to 79 s.", "BoltzTraP2, band interpolation and Boltzmann transport, 2 runs (12 atoms, 1 band): 2 s (102 irreducible k-points) and 2 s (264 irreducible k-points) on 4 vCPUs (AMD EPYC).", "Together these used 21 vCPU-minutes."]}}